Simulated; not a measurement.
{"property": "capture of carriers at a defect's level", "host": "monoclinic HfO₂", "formula": "HfO2", "space_group": "P2_1/c", "defect": "Se on a site of O", "symbol": "Se_O", "level": "(+6/+5)", "lies_on": "site 2 of O's 2 kinds (3 Hf at a mean 2.08 Å in the crystal)", "method": "Every value is calculated by DFT, and not measured, in our plane-wave PAW DFT code. Each is under its method's name: the screened hybrid HSE06; DD-r²SCAN, which is r²SCAN with a share of 1/ε∞ = 0.22 of unscreened exact exchange; the middle-range hybrid HISS; or plain r²SCAN, whose gap is too narrow. The cell has 144 sites, on r²SCAN's lattice, with one mean-value k-point and smooth cutoffs centred on 510 eV (HSE06 and HISS) and 540 eV (DD-r²SCAN and r²SCAN). Each charge's start came from a search of many sites, shapes and spins in r²SCAN and HSE06. HSE06 relaxed those starts. To find two states that a downhill path joins, one charge's structure is then given the other charge and relaxed. Each method relaxed both states at those spins, and followed each along the line through the minima, with closed shells kept unpolarised. Lower electronic states were searched for at both minima's structures, and not at the other points. The points take a looser SCF tolerance than the default, which moved a test's energy by under 0.2 meV. Where the carrier leaves its orbital on the defect, the difference of the two curves is extended as a straight line. Levels have Kumagai and Oba's correction (Phys. Rev. B 89, 195205), and count from that method's own band edges. The ions beyond the cell are added, as a second vibration that a point charge displaces, to the relaxation energies, Huang–Rhys factors, light, barriers and cross-sections. Cross-sections follow Alkauskas, Yan and Van de Walle (Phys. Rev. B 90, 075202), on each method's anharmonic curves. All take HSE06's electron–phonon coupling with the bands within 26 meV of the edge, uncorrected for the cell's charge, and a point charge's Sommerfeld factor at HSE06's harmonic mean mass. That analysis is by our own code. There is no spin–orbit coupling, dispersion term, vibrational entropy or narrowing of the gap by vibrations.", "lab_check": {"result": "This kind missed most of the marks that were set before it was compared with measurements. Only its levels passed. The figures are HSE06's, mostly for Si, Ge and GaN, and no gate oxide or silicon nitride was checked.", "levels": "Passed in HSE06 and DD-r²SCAN, and missed in the other two. 55 of 57 were found, and missed by 0.13 eV on average (10% of the gap), and by up to 0.67. DD-r²SCAN's missed by 0.13, HISS's by 0.18 and r²SCAN's by 0.28. Differences within a host missed by 0.14 eV, which is 90% of their mean size, though those over 0.2 eV had the right sign in 93% of pairs. The only three in oxides (Ga₂O₃ and ZnO) were all about 0.4 eV too shallow (34 to 71% of their depth). HSE06's gaps of GaN and AlN are 8% too narrow, and the other hybrids' 5 to 16% too wide. Oxides' gaps may be further off.", "relaxation_energies": "Missed. 20 were too large by 0.17 eV on average (53% of the measured mean), as an offset and not a factor, and the other hybrids' were larger still. In GaN about 0.07 eV of that comes from how the measured ones are defined. Changes within a host were good to 28%, and those over 0.1 eV had the right sign in 96% of pairs. Ten phonon energies were 37% too low, largely as they leave out the ions beyond the cell.", "light": "Missed. All 16 energies were too low, by 0.45 eV on average (17%; DD-r²SCAN's missed by 12% and HISS's by 11%) and by up to 1.3 in ZnO, though changes over 0.2 eV within a host all had the right sign. Ten widths in GaN were within 11% on average, but their order was unreliable.", "cross_sections": "Missed badly. 30 of 44 got a value. The 16 that release under three times their relaxation energy were off by a median factor of 10, and by up to 10⁵. The other 14 were off by a median factor of about 6,000, and by up to 10¹⁰ or more, nearly all too low, as were all 7 at attractive centres.", "barriers": "Missed. The cross-sections' own had a value for only 11, which missed by 0.02 eV on average, or as much as their size. Of the 16 classical barriers on the curves, 8 were under 0.1 eV, and the rest were 0.12 to 2.3 eV. So a high barrier or a small cross-section here doesn't show that the real capture is slow."}, "known_error": "A random sample, of 69 levels of 25 defects, was repeated in HSE06 in a cell about twice as large, at one k-point. In gaps over 2 eV the levels moved by 0.3% of the gap on average, the relaxation energies by 1.5% of their mean and the barriers by 5% of theirs. In narrower gaps those were 1.3%, 7% and 27%, the last mostly in a few cases. Cross-sections typically moved under twofold, but at worst by over 10⁵ (in Ge). By the later, fuller set of those repeats, about one in nine distances between the minima, and one in seven Huang–Rhys factors, moved by 10% or more. Searching 26 crossings in all coordinates changed their barriers by about 20% of their mean, and lowered 5 by over 0.1 eV. In a small cell, VASP's HSE06 repeated 172 sums of the two relaxation energies to 0.3% of their mean in the wider gaps, and to 0.5% in the narrower. In one more it ended in another electronic state, and was 55% higher. A barrier that rests on an extended curve is rough. Searching 47 defects again, with three times the random moves, found a state that was over 0.1 eV lower at 5 of their 154 stable charges (3%), all in oxides.", "definitions": "Q is the mass-weighted distance along the straight line from the higher charge's minimum (x = 0) to the lower's (x = 1). A charge's relaxation energy is its energy at the other's structure above its own minimum. Its phonon energy is from the cell's curvature along Q about that minimum, and its Huang–Rhys factor counts the phonons in its relaxation. A barrier on the curves is the least classical energy at which the two states meet, with the carrier at its band's edge. Tunnelling or a crossing off the line can make a real activation energy far lower, and a repulsive centre's field adds to it. Marcus's is (released − λ)²/4λ, for the mean relaxation energy λ, where the two are within twofold. A capture is inverted if it releases more than the final charge's relaxation energy. Light's energies are vertical ones, between the level and that band's edge. They're given where they lie in the gap and both charges keep the carrier on the defect, and don't show that it glows. A width is at half height, for a Gaussian. It takes one vibration along the line for all those in the cell, and so is narrower than they would give wherever soft and stiff ones both take part. A cross-section is for direct capture by many phonons alone, into one final structure, and is the coefficient over √(3kT/m), with the density-of-states mass. It leaves out capture through excited or hydrogen-like states, other vibrations, Auger capture and light, so a real one can be far larger. The carrier is taken to be in its band, though many oxides trap holes by themselves. A host's atom between the sites, with an empty site beside it, has sometimes just swung aside by about 1 Å, with its bonds whole. A small v is a vacancy.", "notes_with_values_in_HSE06_unless_they_name_another_method": ["In this host HSE06 traps a hole with no defect, about 0.11 eV from its band's edge. So a defect binds one only by as much as its level is deeper than that.", "Some of these results are doubtful; see the notes after them."], "band_gap_eV": {"HSE06": 5.72, "DD-r²SCAN": 6.58, "HISS": 6.58, "r²SCAN": 4.59}, "level_above_valence_band_eV": {"HSE06": 1.83, "DD-r²SCAN": 2.22, "HISS": 2.48, "r²SCAN": 0.86}, "distance_between_the_minima_u½Å": {"HSE06": 4.21, "DD-r²SCAN": 4.32, "HISS": 4.12, "r²SCAN": 4.68}, "longest_move_of_an_atom_Å": {"HSE06": 0.35, "DD-r²SCAN": 0.36, "HISS": 0.33, "r²SCAN": 0.4}, "part_of_each_relaxation_energy_from_ions_beyond_the_cell_eV": 0.28, "states": [{"charge": 6, "net_spin_μB": 0, "structure_in_HSE06": "One Se lies between the sites, with 4 O at 1.72 to 1.87 Å and 4 Hf at 2.64 to 3.16 Å. A 3-fold site of O is empty, 1.83 Å from the Se. Of the host's other atoms, these have drawn apart: O–Hf from 2.16 to 3.25 Å.", "relaxation_energy_eV": {"HSE06": 2.13, "DD-r²SCAN": 2.23, "HISS": 2.35, "r²SCAN": 1.87}, "phonon_energy_meV": {"HSE06": 47, "DD-r²SCAN": 48, "HISS": 49, "r²SCAN": 45}, "Huang_Rhys_factor": {"HSE06": 43.0, "DD-r²SCAN": 44.0, "HISS": 45.0, "r²SCAN": 39.0}}, {"charge": 5, "net_spin_μB": 1, "structure_in_HSE06": "One Se lies between the sites, with 4 O at 1.77 to 2.30 Å and 4 Hf at 2.67 to 3.06 Å. A 3-fold site of O is empty, 1.61 Å from the Se. Of the host's other atoms, these have drawn apart: O–Hf from 2.16 to 2.98 Å.", "relaxation_energy_eV": {"HSE06": 1.47, "DD-r²SCAN": 1.55, "HISS": 1.55, "r²SCAN": 1.52}, "phonon_energy_meV": {"HSE06": 22, "DD-r²SCAN": 22, "HISS": 23, "r²SCAN": 20}, "Huang_Rhys_factor": {"HSE06": 57.0, "DD-r²SCAN": 60.0, "HISS": 57.0, "r²SCAN": 65.0}}], "electron_capture": {"reaction": "Se_O(+6) + e⁻ → Se_O(+5)", "centre": "attractive", "energy_released_eV": {"HSE06": 3.89, "DD-r²SCAN": 4.36, "HISS": 4.1, "r²SCAN": 3.73}, "barrier_on_the_curves_eV": {"HSE06": "over 2.5", "DD-r²SCAN": "over 2.5", "HISS": "over 2.5", "r²SCAN": "over 2.5"}, "Marcus's_barrier_eV": {"HSE06": 0.6, "DD-r²SCAN": 0.81, "HISS": 0.6, "r²SCAN": 0.61}, "emitted_light_eV": {"HSE06": 2.41, "DD-r²SCAN": 2.82, "HISS": 2.55, "r²SCAN": 2.21}, "its_width_at_0_K_eV": {"HSE06": 0.48, "DD-r²SCAN": 0.49, "HISS": 0.5, "r²SCAN": 0.47}, "absorbed_light_that_frees_the_carrier_eV": {"HISS": 6.45}, "doubts_on_the_cross_section": "An attractive centre often captures much faster through its hydrogen-like states.", "direct_multiphonon_cross_section_at_300_K_cm²": {"HSE06": "under 1e-24", "DD-r²SCAN": "under 1e-24", "HISS": "under 1e-24", "r²SCAN": "under 1e-24"}, "in_HSE06": {"coupling_eV_per_u½Å": 0.014, "coupling_taken_at": "Se_O(+5)", "Sommerfeld_factor_at_300_K": 63.0}}, "hole_capture": {"reaction": "Se_O(+5) + h⁺ → Se_O(+6)", "centre": "repulsive", "energy_released_eV": {"HSE06": 1.83, "DD-r²SCAN": 2.22, "HISS": 2.48, "r²SCAN": 0.86}, "barrier_on_the_curves_eV": {"HSE06": 0.01, "DD-r²SCAN": 0.0, "HISS": 0.0}, "Marcus's_barrier_eV": {"HSE06": 0.0, "DD-r²SCAN": 0.01, "HISS": 0.04, "r²SCAN": 0.1}, "emitted_light_eV": {"HISS": 0.13}, "absorbed_light_that_frees_the_carrier_eV": {"HSE06": 3.31, "DD-r²SCAN": 3.76, "HISS": 4.02, "r²SCAN": 2.38}, "doubts_on_the_cross_section": "A point charge overstates the repulsion of so heavy or weakly screened a carrier.", "direct_multiphonon_cross_section_at_300_K_cm²": {"HSE06": "under 1e-24", "DD-r²SCAN": "under 1e-24", "HISS": "under 1e-24", "r²SCAN": "under 1e-24"}, "in_HSE06": {"coupling_eV_per_u½Å": 0.0051, "coupling_taken_at": "Se_O(+6)", "Sommerfeld_factor_at_300_K": 1.5e-11}}, "agreement_between_methods": {"the_level_lies": {"in the gap's lower half": "HSE06, DD-r²SCAN, HISS and r²SCAN"}, "the_lower_barrier_on_the_curves_is": {"the hole's": "HSE06, DD-r²SCAN, HISS and r²SCAN"}, "the_electron's_capture_is": {"inverted": "HSE06, DD-r²SCAN, HISS and r²SCAN"}, "the_hole's_capture_is": {"not inverted": "HSE06, DD-r²SCAN and r²SCAN", "inverted": "HISS"}, "range_of_λ_among_the_hybrids_as_percent_of_its_mean": 8}, "atoms_in_HSE06": {"orbital_that_takes_the_carrier": "By Löwdin's projections at x = 0.5 and one k-point, which can make like atoms differ, it has 39% on Se1 (mostly p), 19% on O1 (mostly p) and 6% on Hf1 (mostly d), and 1% on the half of the atoms that is furthest from the defect.", "bonds_and_near_distances_that_change_most_Å_from_+6_to_+5": ["O1–Se1 1.724 → 2.301", "Hf1–Se1 3.331 → 3.056", "O2–Hf7 3.246 → 2.978", "Hf6–Se1 3.485 → 3.697", "Hf6–O1 2.300 → 2.134", "O1–Hf5 2.345 → 2.194"], "columns": "atom | place at x = 0, in Å from the defect's middle | move to x = 1, in Å | moments at x = 0 and 1, in μB | Bader charges likewise", "nearest_atoms": ["Se1 | 0.25 -0.79 -0.38 | 0.09 0.27 0.05 | 0.00 0.37 | 2.05 1.35", "O1 | 0.61 -2.31 -1.12 | 0.14 -0.28 -0.14 | 0.00 0.23 | -1.23 -1.24", "O2 | 1.82 -0.06 -0.31 | 0.18 0.10 -0.06 | 0.00 0.04 | -1.24 -1.22", "O3 | 0.16 -0.11 -2.09 | 0.07 0.10 -0.04 | 0.00 0.08 | -1.28 -1.25", "O4 | 0.34 -1.74 1.23 | 0.04 0.10 -0.01 | 0.00 0.06 | -1.29 -1.27", "Hf1 | 1.64 2.01 0.77 | -0.02 0.01 0.00 | 0.00 0.04 | 2.72 2.70", "O5 | -2.38 0.40 -0.43 | 0.01 -0.02 -0.01 | 0.00 0.00 | -1.42 -1.42", "O6 | 0.67 2.37 -1.08 | 0.00 0.07 -0.01 | 0.00 0.02 | -1.36 -1.37", "Hf2 | -1.12 1.65 -1.63 | 0.01 0.01 0.01 | 0.00 0.03 | 2.74 2.73", "Hf3 | -1.79 -0.79 1.29 | 0.03 -0.01 -0.01 | 0.00 0.02 | 2.68 2.69", "O7 | -0.62 0.11 2.69 | -0.03 -0.05 0.09 | 0.00 0.01 | -1.36 -1.36", "O8 | 0.26 3.25 1.42 | -0.01 0.02 0.01 | 0.00 0.00 | -1.34 -1.34", "O9 | -2.09 -2.18 -0.29 | -0.01 -0.01 0.01 | 0.00 0.01 | -1.39 -1.40", "Hf4 | 2.21 -1.23 -2.23 | -0.07 -0.07 0.03 | 0.00 0.01 | 2.70 2.72", "Hf5 | 1.57 -3.46 0.68 | -0.02 0.05 -0.06 | 0.00 0.01 | 2.78 2.79", "Hf6 | -1.10 -3.79 -1.53 | 0.08 0.04 0.01 | 0.00 0.01 | 2.78 2.79", "Hf7 | 4.32 1.55 -1.62 | -0.04 -0.04 0.01 | 0.00 0.00 | 2.75 2.76"]}, "curves_in_HSE06": {"columns": "x | Q in u½Å | the cell's energy in eV above its own minimum, of Se_O(+6) | of Se_O(+5). Brackets mark a point that the curve leaves out, as one charge's electrons are changing their state there or before it, and a dash one that wasn't obtained.", "points": ["-0.56 | -2.34 | 2.665 | 4.998", "-0.44 | -1.86 | 1.452 | 3.601", "-0.32 | -1.33 | 0.634 | 2.553", "-0.21 | -0.90 | 0.260 | 1.971", "0.00 | 0.00 | 0.000 | 1.190", "0.25 | 1.05 | 0.217 | 0.650", "0.50 | 2.10 | 0.690 | 0.285", "0.75 | 3.16 | 1.257 | 0.069", "1.00 | 4.21 | 1.843 | 0.000", "1.35 | 5.69 | 2.646 | 0.121", "1.79 | 7.54 | (3.579) | 0.583", "2.24 | 9.42 | (4.547) | 1.428", "2.65 | 11.17 | – | 2.636"]}, "host_crystal": {"primitive_cell_Å": ["5.1136 0.0000 -0.0068", "0.0000 5.1816 0.0000", "-0.8647 0.0000 5.2237"], "supercell_matrix": [[-1, 2, -1], [1, 2, 1], [2, -1, -1]], "nearest_image_Å": 12.4, "means_over_directions_in_r²SCAN": {"optical_permittivity": 4.55, "static_permittivity": 17.6, "mean_longitudinal_optical_phonon_meV": 83}, "masses_of_one_band_and_valley_in_HSE06": {"electron": {"density_of_states": 1.6, "harmonic_mean": 1.3}, "hole": {"density_of_states": 3.1, "harmonic_mean": 2.7}}}, "notes_on_the_results": {"notes_with_values_in_HSE06_unless_they_name_another_method": ["In Se_O(+6), Se has left its site.", "This Se_O(+5) lies 1.06 eV above the lowest that was found at that charge, which lies on site 1 of O's 2 kinds (4 Hf at a mean 2.20 Å in the crystal). The level between the two charges' lowest states, which needs a change of site, is at 0.77 eV from the valence band's edge.", "In Se_O(+5), Se has left its site.", "Se_O(+5) is never the lowest charge (a negative U), by at least 0.36 eV: +6 and +4 are equal at 0.41 eV from the valence band's edge, though their lowest states and its own aren't all on one kind of site.", "In HSE06, DD-r²SCAN, HISS and r²SCAN the charge correction of Se_O(+6) is large or fits poorly, so the level is less sure.", "In HSE06, DD-r²SCAN, HISS and r²SCAN the bound on the electron's barrier holds only on this straight line. Two parabolas with the mean relaxation energy would cross at under half that height, so a bent path may be far lower."]}, "run_times": ["HSE06 relaxation and search for lower electronic states in our DFT code, 4 runs (144 atoms): 28 to 44 s each on one H100.", "HSE06 in our DFT code: both charges' relaxations, the points of both curves, and the searches for lower electronic states (144 atoms): 251 s on one H100.", "HSE06 relaxation of the perfect supercell, and band edges in the primitive cell, in our DFT code (144 atoms): 19 s on one H200.", "HSE06 electron–phonon couplings with the band edges in our DFT code (144 atoms): 162 s on one H100.", "DD-r²SCAN in our DFT code: both charges' relaxations, the points of both curves, and the searches for lower electronic states (144 atoms): 294 s on one H100.", "DD-r²SCAN relaxation of the perfect supercell, and band edges in the primitive cell, in our DFT code (144 atoms): 17 s on one H200.", "HISS in our DFT code: both charges' relaxations, the points of both curves, and the searches for lower electronic states (144 atoms): 288 s on one H100.", "HISS relaxation of the perfect supercell, and band edges in the primitive cell, in our DFT code (144 atoms): 49 s on one H200.", "r²SCAN in our DFT code: both charges' relaxations, the points of both curves, and the searches for lower electronic states (144 atoms): 2,327 s on 32 vCPUs (AMD EPYC 9755).", "r²SCAN relaxation of the perfect supercell, and band edges in the primitive cell, in our DFT code (144 atoms): 20 s on 32 vCPUs (AMD EPYC)."]}